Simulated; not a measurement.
{"fragment": "SiH2SiH2", "formula": "Si2H4", "face": "Mo₃Si(110)", "about": "Part of a network of reactions for the thermal atomic layer deposition of Mo3Si on itself. The slab was cut from the crystal at rev-vdW-DF2's lattice (a = 4.891 Å), and is 6.7 Å thick, with its lowest 44% of atoms held and Si outermost. In rev-vdW-DF2 it had the lowest surface energy of 15 endings of 5 low-index faces that aren't polar, each in its smallest cell, at chemical potentials midway between those of the film's equilibria with its two neighbouring solids. In rev-vdW-DF2's tests of this slab with Cl, CO and an adatom, a finer k-mesh than the energies' moved an energy of adsorption by up to 0.008 eV (0.5%), a wider cell (where the site was the same) by 0.005 eV (0.3%), and more held layers by 0.05 eV (3.1%), where the percentages are of those energies' mean size.", "method": "Plane-wave PAW DFT. rev-vdW-DF2 made the structures and vibrations, from starts that learned potentials proposed, and r²SCAN+rVV10, optB88-vdW and RPBE are single points on those structures. optB88-vdW is close kin to rev-vdW-DF2, so their agreement shows little, and RPBE has no dispersion, so it binds large fragments too weakly. A star marks what is adsorbed. Each fragment is alone in its cell on a clean face, where a film that grows is crowded and rough. Energies are electronic, with no zero-point energy unless they say so. The slab is Mo48Si24, with its lowest 32 atoms held, in a cell of 1.35 nm² by 22.5 Å, with a dipole correction. Its k-mesh is 2×2 shifted for structures and 3×3 shifted for energies, which are extrapolated from a Gaussian smearing of 0.2 eV. Each energy had a search for lower electronic states. rev-vdW-DF2's also tested for a magnet, and the other methods have spin only where it found one. Free molecules and solids were relaxed in rev-vdW-DF2 too, in cells and meshes of their own, and each method has one cutoff for them and the slab. Atoms count as bonded within 1.22 times the sum of their covalent radii plus 0.1 Å, and hollows of different stacking aren't told apart. Wavenumbers are with the slab held still, so by the reduced mass the stretch of a bond to one of its atoms is too low, by up to about half where that atom is much the lighter.", "search": "The learned potential PET-MAD relaxed 40 starts, which were made by docking it at random sites. It then tried 16 changes to the lowest. Another learned potential relaxed 96 more starts. DFT relaxed 2 of the proposed structures.", "known_errors": ["Against 9 binding energies of H, O and small molecules on Ru, Rh and Ir, derived from measurements, the mean absolute error was 0.33 eV (29% of the mean size) in rev-vdW-DF2, 0.49 (43%) in r²SCAN+rVV10, 0.33 (29%) in optB88-vdW and 0.29 (25%) in RPBE. In rev-vdW-DF2, all of them were too strong. RPBE's error is mostly that of NH₃ and two alkanes, which it binds too weakly or not at all. In rev-vdW-DF2, 7 differences between them of over 0.2 eV (0.61 on average) were 25% off, and 100% had the right sign. So rev-vdW-DF2 missed our pass mark (0.2 eV and 25%, with differences under 50% off and 85% right in sign). Trends between faces are barely tested. No measured case had a halogen, a precursor or a large ligand, or was on Mo or a compound.", "A random 75 early fragments were searched again, about three times as hard and from another seed. In rev-vdW-DF2 that found a state over 0.1 eV lower (3% of a mean formation energy) in 6 of them, by at most 0.8 eV. The larger ones among them had had about 50 to 65 starts on PET-MAD, where later ones have 112."], "first_starts_that_became_something_else_on_PET-MAD": {"2 SiH2*": 2, "SiH2SiH* + H*": 2}, "formation_energy_eV": {"reaction": "2 SiH4(g) → SiH2SiH2* + 2 H2(g)", "rev-vdW-DF2": -1.85, "r²SCAN+rVV10": -2.02, "optB88-vdW": -1.5, "RPBE": -1.08, "range": "0.94 eV, 58% of their mean size (0.52 eV without RPBE)", "signs": "agree"}, "in_rev-vdW-DF2": {"bonded": "Si to 2 Mo and 2 Si (×2); H to 1 Mo (×2)", "bonds_to_the_slab_Å": {"Si1–Mo(s)": [2.5, 2.55], "Si1–Si(s)": [2.52, 2.64], "H2–Mo(s)": [1.79], "Si4–Mo(s)": [2.5, 2.55], "Si4–Si(s)": [2.52, 2.64], "H6–Mo(s)": [1.79]}, "own_bonds_Å": {"Si1–H2": 1.78, "Si1–H3": 1.49, "Si1–Si4": 2.5, "Si4–H5": 1.49, "Si4–H6": 1.78}, "bader_charge_e": -0.41, "bader_charges_e": {"Si1": 0.83, "H2": -0.44, "H3": -0.6, "Si4": 0.83, "H5": -0.6, "H6": -0.44}, "work_function_eV": {"clean": 4.7, "with_it": 4.47}, "d_band_centre_of_the_bonded_atoms_when_clean_eV": -0.28, "largest_move_of_a_slab_atom_Å": 0.17, "wavenumbers_cm-1": "115 126 208 225 319 331 441 458 532 543 622 653 867 874 1637 1638 2129 2137", "poses_and_their_eV_above_it_on_the_structures_mesh": [["Si to 2 Mo and 2 Si (×2); H to 1 Mo (×2)", 0.0], ["Si to 2 Mo and 2 Si; H to 1 Mo; Si to 1 Mo and 1 Si", 0.38]], "structure_Å": "Si1 0.00 0.00 1.44; H2 1.77 0.04 1.31; H3 0.10 -0.33 2.90; Si4 -2.04 1.44 1.44; H5 -2.38 1.43 2.90; H6 -2.59 3.13 1.31; Mo(s) -1.62 -0.13 -0.52; Mo(s) 1.60 0.23 -0.46; Si(s) 0.05 -2.07 0.01; Si(s) 0.05 2.23 0.04; Mo(s) -2.36 3.03 -0.46; Si(s) -4.01 0.80 0.01"}, "run_times": ["a search for a fragment's poses with the learned potential PET-MAD (78 atoms): 190 s on 16 vCPUs (AMD EPYC).", "relaxations with a learned potential, and not DFT (78 atoms): 14 s on one shared H100.", "rev-vdW-DF2 relaxation of a slab, 3 runs (72 to 78 atoms): 31 to 110 s each on 16 vCPUs (AMD EPYC, Intel Xeon).", "rev-vdW-DF2 single point on a slab, with a search for lower electronic states, 3 runs (72 to 78 atoms): 19 to 259 s each on 16 vCPUs (AMD EPYC).", "r²SCAN+rVV10 single point on a slab, with a search for lower electronic states, 2 runs (72 to 78 atoms): 95 to 152 s each on 16 vCPUs (AMD EPYC).", "optB88-vdW single point on a slab, with a search for lower electronic states, 2 runs (72 to 78 atoms): 30 to 38 s each on 16 vCPUs (AMD EPYC).", "RPBE single point on a slab, with a search for lower electronic states, 2 runs (72 to 78 atoms): 39 to 44 s each on 16 vCPUs (AMD EPYC).", "rev-vdW-DF2 force constants of an adsorbate by finite differences in the DFT code (78 atoms): 467 s on 16 vCPUs (AMD EPYC)."]}